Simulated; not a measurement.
{"formula": "Au3Ga2Al", "space_group": "Pmmn", "property": "Mössbauer parameters", "of": {"nucleus": "197Au"}, "method": {"name": "r²SCAN", "program": "dft", "known_error": "Those of linear gold(I) were 11 to 38% too small, and those of square-planar gold(III) up to 1.9 mm/s off, most of all where the measured one is near zero."}, "notes": ["Spin–orbit coupling is left out, which can move the gradients at and beside Au. In our tests it moved some heavy elements' by next to nothing, and Bi's in Bi₂Se₃ by over half.", "The line was fitted to shifts from −1.47 to +2.45 mm/s, so one outside that range may be further off."], "values": {"sites": {"Au1": {"isomer_shift_mm_per_s": null, "quadrupole_splitting_mm_per_s": -1.96, "Vzz_1e21_V_per_m2": -18.4, "asymmetry": 0.12, "Vzz_axis": "along c (towards a neighbouring Al)"}, "Au2": {"isomer_shift_mm_per_s": null, "quadrupole_splitting_mm_per_s": -1.75, "Vzz_1e21_V_per_m2": -16.5, "asymmetry": 0.07, "Vzz_axis": "towards a neighbouring Ga"}}}, "structure": {"origin_choice": 2, "cell": {"a": 3.633, "b": 11.004, "c": 5.215}, "sites": [["Au", "2a", 0.25, 0.25, 0.1695], ["Au", "4e", 0.25, 0.5901, 0.175], ["Ga", "4e", 0.25, 0.5829, 0.6689], ["Al", "2a", 0.25, 0.25, 0.6579]], "relaxed_in": "r²SCAN", "starting_structure": "a calculated one from the Alexandria database"}, "ground_state": {"method": "r²SCAN", "program": "dft", "energy_above_hull_meV_per_atom": 39, "magnetic_order": "none"}, "notes_on_the_results": {"notes": ["The parameters are for atoms at rest. Velocities are for the γ ray of 77.3 keV. The splitting has the sign of eQVzz, for the ground level's tabulated quadrupole moment Q of +547 mb (Stone, IAEA, INDC(NDS)-0833, 2021). A site's number counts its element's sites in the structure's order.", "At Au1 the isomer shift comes out as +3.86 mm/s.", "At Au2 the isomer shift comes out as +3.84 mm/s.", "By Löwdin's projections in the DFT code, Au1's d orbitals hold 9.58 electrons, and dxy + dx²−y² − (dxz + dyz)/2 − dz² is +0.05, with z along the axis of Vzz; Au2's d orbitals hold 9.58 electrons, and dxy + dx²−y² − (dxz + dyz)/2 − dz² is +0.04, with z along the axis of Vzz. These counts move charge from anions to cations, so they compare only between sites with like neighbours, and to about 0.03 electron. A positive imbalance makes Vzz more positive, but uneven p orbitals, which aren't counted, often outweigh it.", "The isomer shift is against a source in Pt, from the density at the nucleus by a straight line that is fitted to the measured shifts of 12 sites. It misses those by nearly a fifth of their range, so the shift isn't given as a value."]}, "run_times": {"this_property": ["r²SCAN single point with electric field gradients (12 atoms, 900 k-points): 78 s on 4 vCPUs (Intel Xeon).", "r²SCAN single point with electric field gradients on a coarser k-mesh as a check (12 atoms, 420 k-points): 26 s on 4 vCPUs (Intel Xeon).", "r²SCAN single point (12 atoms, 420 k-points): 60 s on 4 vCPUs (Intel Xeon).", "Together these used 11 vCPU-minutes."]}}